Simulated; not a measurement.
{"conductor": "W (bcc)", "boundary": "Σ5 (310)[001] symmetric tilt boundary", "disorientation_deg": 36.9, "guest": "B", "series": ["The resistance that guests add to the Σ5 (310)[001] symmetric tilt boundary of W (bcc)", "The resistance that B adds to conductors' grain boundaries"], "method": "Landauer transmission at zero bias between two semi-infinite perfect crystals, from plane-wave PAW DFT in our DFT code, in r²SCAN, PBEsol, LAK (the meta-GGA of Lebeda, Aschebrock and Kümmel) and PBEsol+SOC (with spin–orbit coupling), all on one structure. The junction's potential comes from a slab of 50 atoms, with about 15 Å or more of each crystal, k-points that span 38 Å or more, a Gaussian smearing of 0.1 eV and no search for lower electronic states. Each crystal's potential comes from a bulk run of its own. The plane waves fade out smoothly around 330 eV in r²SCAN, 330 eV in PBEsol, 570 eV in LAK and 330 eV in PBEsol+SOC. The conductance per area, G, is averaged over the electrons' energies at 300 K, with the atoms at rest, and is summed over 2,204 inequivalent k-points in r²SCAN, which the program refined. With G₁ and G₂ the perfect crystals' ballistic conductances, the specific resistance is 1/G − (1/G₁ + 1/G₂)/2, a formula that takes the arriving electrons' directions to be randomised. 1 fΩ m² is 10⁻¹⁵ Ω m². Those sizes and methods are of the cell with 6.3 guests per nm². The clean boundary has the same cutoffs, in its own repeat.", "structure_found_by": "The clean boundary is flat, ordered and at 0 K. 2,115 trials on interatomic potentials, ranked by the learned potential PET-MAD, proposed its forms. r²SCAN relaxed the best in a periodic bicrystal, whose boundaries are about 13 Å apart, and this is the lowest that ended soundly, or the simplest that ties with it. It was then set between two perfect crystals at r²SCAN's lattice, which were held at the offset of that bicrystal's grains, and r²SCAN relaxed the 19 Å between them again, in a slab with about 7 Å or more of each. At 1.26 guests per nm², a learned potential proposed the guest's sites, r²SCAN relaxed 2 of them, and the lowest sound one was taken. Each denser cell starts from that site in a smaller repeat, with no new search, so it needn't be the lowest form at its coverage, and whether it would form wasn't calculated. Every cell was relaxed as a bicrystal with guests at one of its two boundaries, whose grains could part and slide, and then between perfect crystals as the clean one was. The guests are an ordered array, and not a random one. The dilute guest had no moment over 0.1 μB, so no cell has spin.", "tests": "On 15 ordered grain boundaries in 11 conductors, 25 Å of each crystal in the slab changed the resistance by at most 0.5%. Relaxing a region about 10 Å thicker around each of those boundaries changed its resistance by at most 2%. As a second code, SIESTA with TBtrans repeated 200 of our smaller ordered boundaries in PBEsol, on the same structures and by the same formula. Of those, 95 had a guest, and 183 were drawn at random. It gave no result on 2 more. Our DFT code's whole resistance differed from SIESTA's by a median 1.3%, and by at most 20%. In seven null tests, in which the guest was the host's own atom in a shaken supercell, the resistance came within 1.5% of the clean boundary's, and our margin for a real change is twice that. Without the refined run, what the guests add in the main method moved by a median 0.2% of the clean boundary's resistance, and by at most 3%, in 51 cells of 19 cases. A null test at copper's coherent twin was then 3.6% off, so without that run the margin is 7% at a boundary that reflects under a tenth.", "lab_check": "We found no usable measurement of what a known amount of an impurity adds to a boundary's resistance. On elemental metals' clean boundaries this method missed its lab check, as in earlier studies, since real polycrystals resisted up to several times as much.", "the_dilute_site": {"about": "In r²SCAN, PBEsol and RPBE, on r²SCAN's structures, scaled to each method's lattice, at a fixed length and at 0 K. A negative energy favours the boundary over the guest's lowest site in the bulk. In 20 tests, twice the area moved such an energy by about 0.04 eV on average (3 to 6% of the mean size), and by 0.2 eV at most. The lab check above isn't of these energies.", "sort": "an added atom", "distance_from_the_boundary's_plane_A": 0.0, "segregation_energy_eV": {"r²SCAN": -4.27, "PBEsol": -4.24, "RPBE": -3.93}}, "by_coverage": [{"guests_per_nm2": 1.26, "guests'_spacing_along_their_rows_and_between_those_A": [9.4, 8.5], "doubts": ["Some of these results are doubtful; see the notes after them."], "results": {"r²SCAN": {"specific_resistance_fOhm_m2": 1.11, "conductance_per_fOhm_m2": 0.4434, "perfect_crystal's_ballistic_conductance_per_fOhm_m2": 0.87, "percent_of_channels_reflected": 49.0, "program's_estimate_of_the_k_sum's_error_in_the_conductance_percent": 0.7}, "PBEsol": {"specific_resistance_fOhm_m2": 1.02, "conductance_per_fOhm_m2": 0.4825, "perfect_crystal's_ballistic_conductance_per_fOhm_m2": 0.952, "percent_of_channels_reflected": 49.3, "program's_estimate_of_the_k_sum's_error_in_the_conductance_percent": 0.7}, "LAK": {"specific_resistance_fOhm_m2": 1.27, "conductance_per_fOhm_m2": 0.3875, "perfect_crystal's_ballistic_conductance_per_fOhm_m2": 0.765, "percent_of_channels_reflected": 49.3, "program's_estimate_of_the_k_sum's_error_in_the_conductance_percent": 0.7}, "PBEsol+SOC": {"specific_resistance_fOhm_m2": 1.22, "conductance_per_fOhm_m2": 0.4067, "perfect_crystal's_ballistic_conductance_per_fOhm_m2": 0.806, "percent_of_channels_reflected": 49.6, "program's_estimate_of_the_k_sum's_error_in_the_conductance_percent": 0.8}}, "clean_boundary's_specific_resistance_fOhm_m2": {"r²SCAN": 1.13, "PBEsol": 1.03, "LAK": 1.28, "PBEsol+SOC": 1.24}, "added_resistance_fOhm_m2": {"r²SCAN": -0.03, "PBEsol": -0.01, "LAK": -0.01, "PBEsol+SOC": -0.02}, "added_as_percent_of_the_clean": {"r²SCAN": -2, "PBEsol": -1, "LAK": -1, "PBEsol+SOC": -2}, "agreement": "The change is within our margin of 3% in every method.", "in_r²SCAN": {"guest's_neighbours_within_1.25_times_its_shortest_bonds_A": {"W": [2.28, 2.29, 2.33, 2.33, 2.35, 2.35, 2.47, 2.47]}, "widening_over_the_clean_boundary_A": 0.04, "grains'_slide_from_the_start_A": 0.13, "largest_change_in_a_distance_under_3.5_A_from_the_start_A": 0.03, "guest's_Bader_charge_e": -1.19}, "notes_on_the_results": {"doubts": ["In r²SCAN and PBEsol and LAK and PBEsol+SOC this cell or the clean one lacks the second, refined self-consistent run, so their difference is less sure."]}}, {"guests_per_nm2": 3.15, "guests'_spacing_along_their_rows_and_between_those_A": [5.3, 6.0], "doubts": ["Some of these results are doubtful; see the notes after them."], "results": {"r²SCAN": {"specific_resistance_fOhm_m2": 1.46, "conductance_per_fOhm_m2": 0.3833, "perfect_crystal's_ballistic_conductance_per_fOhm_m2": 0.87, "percent_of_channels_reflected": 56.0, "program's_estimate_of_the_k_sum's_error_in_the_conductance_percent": 0.7}, "PBEsol": {"specific_resistance_fOhm_m2": 1.34, "conductance_per_fOhm_m2": 0.4188, "perfect_crystal's_ballistic_conductance_per_fOhm_m2": 0.952, "percent_of_channels_reflected": 56.0, "program's_estimate_of_the_k_sum's_error_in_the_conductance_percent": 0.7}, "LAK": {"specific_resistance_fOhm_m2": 1.71, "conductance_per_fOhm_m2": 0.3316, "perfect_crystal's_ballistic_conductance_per_fOhm_m2": 0.765, "percent_of_channels_reflected": 56.7, "program's_estimate_of_the_k_sum's_error_in_the_conductance_percent": 0.7}, "PBEsol+SOC": {"specific_resistance_fOhm_m2": 1.49, "conductance_per_fOhm_m2": 0.3665, "perfect_crystal's_ballistic_conductance_per_fOhm_m2": 0.807, "percent_of_channels_reflected": 54.6, "program's_estimate_of_the_k_sum's_error_in_the_conductance_percent": 0.8}}, "clean_boundary's_specific_resistance_fOhm_m2": {"r²SCAN": 1.13, "PBEsol": 1.03, "LAK": 1.28, "PBEsol+SOC": 1.24}, "added_resistance_fOhm_m2": {"r²SCAN": 0.33, "PBEsol": 0.31, "LAK": 0.42, "PBEsol+SOC": 0.25}, "added_as_percent_of_the_clean": {"r²SCAN": 29, "PBEsol": 30, "LAK": 33, "PBEsol+SOC": 20}, "agreement": "All 4 methods with a value have it raise the resistance, by 20% to 33%.", "in_r²SCAN": {"guest's_neighbours_within_1.25_times_its_shortest_bonds_A": {"W": [2.32, 2.35, 2.35, 2.36, 2.36, 2.37, 2.38, 2.39]}, "widening_over_the_clean_boundary_A": 0.08, "grains'_slide_from_the_start_A": 0.63, "largest_change_in_a_distance_under_3.5_A_from_the_start_A": 0.23, "guest's_Bader_charge_e": -1.21}, "notes_on_the_results": {"doubts": ["From its start at the searched site the grains slid by 0.6 Å, and neighbours' distances changed by up to 0.2 Å. So the boundary has changed its form, and the added resistance includes that.", "In r²SCAN and PBEsol and LAK and PBEsol+SOC this cell or the clean one lacks the second, refined self-consistent run, so their difference is less sure."]}}, {"guests_per_nm2": 6.3, "guests'_spacing_along_their_rows_and_between_those_A": [3.2, 5.0], "doubts": ["Some of these results are doubtful; see the notes after them."], "results": {"r²SCAN": {"specific_resistance_fOhm_m2": 2.31, "conductance_per_fOhm_m2": 0.2892, "perfect_crystal's_ballistic_conductance_per_fOhm_m2": 0.869, "percent_of_channels_reflected": 66.7, "program's_estimate_of_the_k_sum's_error_in_the_conductance_percent": 0.7}, "PBEsol": {"specific_resistance_fOhm_m2": 2.04, "conductance_per_fOhm_m2": 0.3231, "perfect_crystal's_ballistic_conductance_per_fOhm_m2": 0.951, "percent_of_channels_reflected": 66.0, "program's_estimate_of_the_k_sum's_error_in_the_conductance_percent": 0.7}, "LAK": {"specific_resistance_fOhm_m2": 2.62, "conductance_per_fOhm_m2": 0.2546, "perfect_crystal's_ballistic_conductance_per_fOhm_m2": 0.766, "percent_of_channels_reflected": 66.7, "program's_estimate_of_the_k_sum's_error_in_the_conductance_percent": 0.7}, "PBEsol+SOC": {"specific_resistance_fOhm_m2": 2.24, "conductance_per_fOhm_m2": 0.287, "perfect_crystal's_ballistic_conductance_per_fOhm_m2": 0.807, "percent_of_channels_reflected": 64.4, "program's_estimate_of_the_k_sum's_error_in_the_conductance_percent": 0.8}}, "clean_boundary's_specific_resistance_fOhm_m2": {"r²SCAN": 1.13, "PBEsol": 1.03, "LAK": 1.28, "PBEsol+SOC": 1.24}, "added_resistance_fOhm_m2": {"r²SCAN": 1.17, "PBEsol": 1.02, "LAK": 1.34, "PBEsol+SOC": 1.0}, "added_as_percent_of_the_clean": {"r²SCAN": 104, "PBEsol": 99, "LAK": 104, "PBEsol+SOC": 81}, "agreement": "All 4 methods with a value have it raise the resistance, by 81% to 104%.", "in_r²SCAN": {"guest's_neighbours_within_1.25_times_its_shortest_bonds_A": {"W": [2.33, 2.33, 2.36, 2.36, 2.36, 2.36, 2.38, 2.38]}, "widening_over_the_clean_boundary_A": 0.13, "grains'_slide_from_the_start_A": 0.62, "largest_change_in_a_distance_under_3.5_A_from_the_start_A": 0.18, "guest's_Bader_charge_e": -1.14}, "notes_on_the_results": {"doubts": ["From its start at the searched site the grains slid by 0.6 Å, and neighbours' distances changed by up to 0.2 Å. So the boundary has changed its form, and the added resistance includes that.", "In r²SCAN and PBEsol and LAK and PBEsol+SOC this cell or the clean one lacks the second, refined self-consistent run, so their difference is less sure."]}}], "the_boundary": {"about": "In r²SCAN, for the clean boundary in the periodic bicrystal. A bond joins atoms within 3.83 Å. An atom is disturbed if its neighbours lie, as a root mean square, over a tenth of the shortest bond from their places in either grain.", "lattice_constants_A": [3.169, 3.169, 3.169], "energy_J_m2": 2.387, "excess_volume_A3_per_A2": 0.31, "repeat's_area_A2": 15.9, "the_boundary's_plane_is": "no mirror or glide plane", "disturbed_atoms_per_nm2": 31.5, "net_bonds_missing_per_nm2": 12.6, "shortest_distances_A": {"bicrystal": {"W–W": 2.57}, "bulk": {"W–W": 2.74}}}, "structure_at_6.3_guests_per_nm2": {"guest's_place_among_the_atoms_between_counted_from_0": 9, "repeat_in_the_plane_A": [[3.169, 0.0, 0.0], [1.5845, 5.0106, 0.0]], "lower_crystal": {"fills_the_heights_below_A": 3.663, "vectors_A": [[3.169, 0.0, 0.0], [-1.5845, 5.0106, 0.0], [-1.5845, 2.0042, 1.0021]], "atoms_A": [["W", 3.472, 3.504, 7.171]]}, "atoms_between_A": [["W", 3.472, 2.501, 4.162], ["W", 1.888, 4.505, 5.168], ["W", 1.888, 1.498, 6.166], ["W", 3.473, 3.499, 7.173], ["W", 0.304, 0.495, 8.178], ["W", 1.888, 2.492, 9.167], ["W", 3.473, 4.509, 10.168], ["W", 3.473, 1.461, 11.19], ["W", 1.888, 3.482, 12.111], ["B", 3.473, 2.313, 13.412], ["W", 1.889, 0.608, 13.412], ["W", 1.889, 3.482, 14.713], ["W", 3.474, 1.461, 15.635], ["W", 3.474, 4.509, 16.657], ["W", 1.889, 2.493, 17.657], ["W", 0.305, 0.495, 18.646], ["W", 3.474, 3.5, 19.651], ["W", 1.889, 1.498, 20.659], ["W", 1.889, 4.506, 21.657], ["W", 3.474, 2.501, 22.663]], "upper_crystal": {"fills_the_heights_above_A": 23.161, "vectors_A": [[-3.169, 0.0, 0.0], [1.5845, -5.0106, 0.0], [1.5845, -2.0042, 1.0021]], "atoms_A": [["W", 3.474, 3.504, 19.654]]}}, "run_times": ["r²SCAN relaxation between two leads, in our DFT code, 2 runs (33 to 34 atoms): 33 to 68 s each on 16 vCPUs (AMD EPYC, Intel Xeon 6975P-C).", "r²SCAN relaxation of a bicrystal and its third vector, in our DFT code, 2 runs (130 to 131 atoms): 16 to 22 s each on one H100.", "r²SCAN relaxation between two leads, in our DFT code, 2 runs (67 to 166 atoms): 11 to 22 s each on one H100.", "r²SCAN transmission in our DFT code (246 atoms): 8,317 s on 32 vCPUs (AMD EPYC 9755).", "PBEsol transmission in our DFT code, 2 runs (99 to 246 atoms): 148 to 550 s each on one H100.", "LAK transmission in our DFT code, 2 runs (99 to 246 atoms): 164 to 564 s each on one H100.", "PBEsol+SOC transmission in our DFT code, 4 runs (49 to 246 atoms): 241 to 2,727 s each on one H100.", "r²SCAN transmission in our DFT code, 2 runs (49 to 50 atoms): 1,776 to 3,245 s each on 16 vCPUs (AMD EPYC 9755, Intel Xeon).", "PBEsol transmission in our DFT code, 2 runs (49 to 50 atoms): 2,254 to 3,364 s each on 16 vCPUs (Intel Xeon).", "LAK transmission in our DFT code, 2 runs (49 to 50 atoms): 1,893 to 2,109 s each on 16 vCPUs (AMD EPYC 9755, Intel Xeon 6975P-C).", "r²SCAN relaxation of a bicrystal and its third vector, in our DFT code, 4 runs (26 to 53 atoms): 27 to 109 s each on 16 vCPUs (AMD EPYC 9755, Intel Xeon 6975P-C).", "r²SCAN transmission in our DFT code (99 atoms): 147 s on one H100."]}